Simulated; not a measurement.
{"property": "capture of carriers at a defect's level", "host": "wurtzite AlN", "formula": "AlN", "space_group": "P6_3mc", "defect": "Al on a site of N", "symbol": "Al_N", "level": "(+4/+3)", "series": ["Capture at the levels of Al_N in wurtzite AlN", "Capture at the (+4/+3) level of Al_N in wurtzite AlN, alone and with a neighbouring defect", "Capture at the (+4/+3) level of defects on a site of N in wurtzite AlN", "Capture at the (+4/+3) level of Al on an anion's site, in several hosts"], "method": "Every value is calculated by DFT, and not measured, in our plane-wave PAW DFT code. Each is under its method's name: the screened hybrid HSE06; DD-r²SCAN, which is r²SCAN with a share of 1/ε∞ = 0.236 of unscreened exact exchange; the middle-range hybrid HISS; or plain r²SCAN, whose gap is too narrow. The cell has 160 sites, on r²SCAN's lattice, with one mean-value k-point and smooth cutoffs centred on 480 eV (HSE06 and HISS) and 510 eV (DD-r²SCAN and r²SCAN). Each charge's start came from a search of many sites, shapes and spins in r²SCAN and HSE06. HSE06 relaxed those starts. To find two states that a downhill path joins, one charge's structure is then given the other charge and relaxed. Each method relaxed both states at those spins, and followed each along the line through the minima, with closed shells kept unpolarised. Lower electronic states were searched for at both minima's structures, and not at the other points. The points take a looser SCF tolerance than the default, which moved a test's energy by under 0.2 meV. Where the carrier leaves its orbital on the defect, the difference of the two curves is extended as a straight line. Levels have Kumagai and Oba's correction (Phys. Rev. B 89, 195205), and count from that method's own band edges. The ions beyond the cell are added, as a second vibration that a point charge displaces, to the relaxation energies, Huang–Rhys factors, light, barriers and cross-sections. Cross-sections follow Alkauskas, Yan and Van de Walle (Phys. Rev. B 90, 075202), on each method's anharmonic curves. All take HSE06's electron–phonon coupling with the bands within 26 meV of the edge, uncorrected for the cell's charge, and a point charge's Sommerfeld factor at HSE06's harmonic mean mass. That analysis is by our own code. There is no spin–orbit coupling, dispersion term, vibrational entropy or narrowing of the gap by vibrations.", "lab_check": {"result": "This kind missed most of the marks that were set before it was compared with measurements. Only its levels passed. The figures are HSE06's, mostly for Si, Ge and GaN, and no gate oxide or silicon nitride was checked.", "levels": "Passed in HSE06 and DD-r²SCAN, and missed in the other two. 55 of 57 were found, and missed by 0.13 eV on average (10% of the gap), and by up to 0.67. DD-r²SCAN's missed by 0.13, HISS's by 0.18 and r²SCAN's by 0.28. Differences within a host missed by 0.14 eV, which is 90% of their mean size, though those over 0.2 eV had the right sign in 93% of pairs. The only three in oxides (Ga₂O₃ and ZnO) were all about 0.4 eV too shallow (34 to 71% of their depth). HSE06's gaps of GaN and AlN are 8% too narrow, and the other hybrids' 5 to 16% too wide. Oxides' gaps may be further off.", "relaxation_energies": "Missed. 20 were too large by 0.17 eV on average (53% of the measured mean), as an offset and not a factor, and the other hybrids' were larger still. In GaN about 0.07 eV of that comes from how the measured ones are defined. Changes within a host were good to 28%, and those over 0.1 eV had the right sign in 96% of pairs. Ten phonon energies were 37% too low, largely as they leave out the ions beyond the cell.", "light": "Missed. All 16 energies were too low, by 0.45 eV on average (17%; DD-r²SCAN's missed by 12% and HISS's by 11%) and by up to 1.3 in ZnO, though changes over 0.2 eV within a host all had the right sign. Ten widths in GaN were within 11% on average, but their order was unreliable.", "cross_sections": "Missed badly. 30 of 44 got a value. The 16 that release under three times their relaxation energy were off by a median factor of 10, and by up to 10⁵. The other 14 were off by a median factor of about 6,000, and by up to 10¹⁰ or more, nearly all too low, as were all 7 at attractive centres.", "barriers": "Missed. The cross-sections' own had a value for only 11, which missed by 0.02 eV on average, or as much as their size. Of the 16 classical barriers on the curves, 8 were under 0.1 eV, and the rest were 0.12 to 2.3 eV. So a high barrier or a small cross-section here doesn't show that the real capture is slow."}, "known_error": "A random sample, of 69 levels of 25 defects, was repeated in HSE06 in a cell about twice as large, at one k-point. In gaps over 2 eV the levels moved by 0.3% of the gap on average, the relaxation energies by 1.5% of their mean and the barriers by 5% of theirs. In narrower gaps those were 1.3%, 7% and 27%, the last mostly in a few cases. Cross-sections typically moved under twofold, but at worst by over 10⁵ (in Ge). By the later, fuller set of those repeats, about one in nine distances between the minima, and one in seven Huang–Rhys factors, moved by 10% or more. Searching 26 crossings in all coordinates changed their barriers by about 20% of their mean, and lowered 5 by over 0.1 eV. In a small cell, VASP's HSE06 repeated 172 sums of the two relaxation energies to 0.3% of their mean in the wider gaps, and to 0.5% in the narrower. In one more it ended in another electronic state, and was 55% higher. A barrier that rests on an extended curve is rough. Searching 47 defects again, with three times the random moves, found a state that was over 0.1 eV lower at 5 of their 154 stable charges (3%), all in oxides.", "definitions": "Q is the mass-weighted distance along the straight line from the higher charge's minimum (x = 0) to the lower's (x = 1). A charge's relaxation energy is its energy at the other's structure above its own minimum. Its phonon energy is from the cell's curvature along Q about that minimum, and its Huang–Rhys factor counts the phonons in its relaxation. A barrier on the curves is the least classical energy at which the two states meet, with the carrier at its band's edge. Tunnelling or a crossing off the line can make a real activation energy far lower, and a repulsive centre's field adds to it. Marcus's is (released − λ)²/4λ, for the mean relaxation energy λ, where the two are within twofold. A capture is inverted if it releases more than the final charge's relaxation energy. Light's energies are vertical ones, between the level and that band's edge. They're given where they lie in the gap and both charges keep the carrier on the defect, and don't show that it glows. A width is at half height, for a Gaussian. It takes one vibration along the line for all those in the cell, and so is narrower than they would give wherever soft and stiff ones both take part. A cross-section is for direct capture by many phonons alone, into one final structure, and is the coefficient over √(3kT/m), with the density-of-states mass. It leaves out capture through excited or hydrogen-like states, other vibrations, Auger capture and light, so a real one can be far larger. The carrier is taken to be in its band, though many oxides trap holes by themselves. A host's atom between the sites, with an empty site beside it, has sometimes just swung aside by about 1 Å, with its bonds whole. A small v is a vacancy.", "notes_with_values_in_HSE06_unless_they_name_another_method": ["Some of these results are doubtful; see the notes after them."], "band_gap_eV": {"HSE06": 5.59, "DD-r²SCAN": 6.65, "HISS": 6.62, "r²SCAN": 4.91}, "level_above_valence_band_eV": {"HSE06": 2.52, "DD-r²SCAN": 3.01, "HISS": 3.08, "r²SCAN": 1.9}, "distance_between_the_minima_u½Å": {"HSE06": 5.12, "DD-r²SCAN": 5.06, "HISS": 5.11, "r²SCAN": 5.07}, "longest_move_of_an_atom_Å": {"HSE06": 0.75, "DD-r²SCAN": 0.74, "HISS": 0.75, "r²SCAN": 0.74}, "part_of_each_relaxation_energy_from_ions_beyond_the_cell_eV": 0.2, "states": [{"charge": 4, "net_spin_μB": 0, "structure_in_HSE06": "One Al lies between the sites, with 4 N at 2.05 to 2.14 Å and 5 Al at 2.45 to 2.50 Å. A 4-fold site of N is empty, 1.70 Å from the Al. Of the host's other atoms, these have drawn together: Al–Al from 3.07 to 2.57 Å, Al–Al from 3.07 to 2.49 Å and Al–N from 3.08 to 1.96 Å.", "relaxation_energy_eV": {"HSE06": 1.46, "DD-r²SCAN": 1.53, "HISS": 1.59, "r²SCAN": 1.41}, "phonon_energy_meV": {"HSE06": 31, "DD-r²SCAN": 32, "HISS": 33, "r²SCAN": 31}, "Huang_Rhys_factor": {"HSE06": 42.0, "DD-r²SCAN": 43.0, "HISS": 44.0, "r²SCAN": 41.0}}, {"charge": 3, "net_spin_μB": 1, "structure_in_HSE06": "One Al lies between the sites, with 2 N at 2.00 to 2.09 Å and 4 Al at 2.31 to 2.61 Å. A 4-fold site of N is empty, 1.15 Å from the Al. Of the host's other atoms, these have drawn together: Al–Al from 3.07 to 2.53 Å, Al–Al from 3.07 to 2.50 Å and Al–N from 3.08 to 1.96 Å.", "relaxation_energy_eV": {"HSE06": 1.15, "DD-r²SCAN": 1.2, "HISS": 1.26, "r²SCAN": 1.12}, "phonon_energy_meV": {"HSE06": 23, "DD-r²SCAN": 24, "HISS": 24, "r²SCAN": 23}, "Huang_Rhys_factor": {"HSE06": 43.0, "DD-r²SCAN": 44.0, "HISS": 45.0, "r²SCAN": 42.0}}], "electron_capture": {"reaction": "Al_N(+4) + e⁻ → Al_N(+3)", "centre": "attractive", "energy_released_eV": {"HSE06": 3.07, "DD-r²SCAN": 3.64, "HISS": 3.54, "r²SCAN": 3.01}, "barrier_rests_on_an_extended_curve_in": "HSE06 and r²SCAN", "barrier_on_the_curves_eV": {"DD-r²SCAN": "not found, as too few points count", "HISS": "not found, as too few points count"}, "Marcus's_barrier_eV": {"HSE06": 0.6, "DD-r²SCAN": 0.95, "HISS": 0.79, "r²SCAN": 0.6}, "emitted_light_eV": {"HSE06": 1.92, "DD-r²SCAN": 2.44, "HISS": 2.28, "r²SCAN": 1.89}, "its_width_at_0_K_eV": {"HSE06": 0.42, "DD-r²SCAN": 0.42, "HISS": 0.43, "r²SCAN": 0.42}, "absorbed_light_that_frees_the_carrier_eV": {"HSE06": 4.53, "DD-r²SCAN": 5.17, "HISS": 5.13, "r²SCAN": 4.42}, "doubts_on_the_cross_section": "With the coupling at Al_N(+4) instead, HSE06 gives under 1e-24 cm². An attractive centre often captures much faster through its hydrogen-like states.", "direct_multiphonon_cross_section_at_300_K_cm²": {"HSE06": 3.1e-23, "r²SCAN": 5.2e-23}, "in_HSE06": {"coupling_eV_per_u½Å": 0.027, "coupling_taken_at": "Al_N(+3)", "Sommerfeld_factor_at_300_K": 43.0, "coefficient_at_300_K_cm³_per_s": 6.6e-16, "cross_section_cm²": {"150 K": 2.1e-23, "450 K": 8.9e-23}, "its_activation_energy_near_300_K_eV": 0.04}}, "hole_capture": {"reaction": "Al_N(+3) + h⁺ → Al_N(+4)", "centre": "repulsive", "energy_released_eV": {"HSE06": 2.52, "DD-r²SCAN": 3.01, "HISS": 3.08, "r²SCAN": 1.9}, "Marcus's_barrier_eV": {"HSE06": 0.29, "DD-r²SCAN": 0.49, "HISS": 0.48, "r²SCAN": 0.08}, "emitted_light_eV": {"HSE06": 1.06, "DD-r²SCAN": 1.48, "HISS": 1.49, "r²SCAN": 0.48}, "its_width_at_0_K_eV": {"HSE06": 0.43, "DD-r²SCAN": 0.44, "HISS": 0.45}, "absorbed_light_that_frees_the_carrier_eV": {"HSE06": 3.67, "DD-r²SCAN": 4.21, "HISS": 4.34, "r²SCAN": 3.01}, "doubts_on_the_cross_section": "A point charge overstates the repulsion of so heavy or weakly screened a carrier.", "direct_multiphonon_cross_section_at_300_K_cm²": {"HSE06": "under 1e-24", "DD-r²SCAN": "under 1e-24", "HISS": "under 1e-24", "r²SCAN": 4.6e-24}, "in_HSE06": {"coupling_eV_per_u½Å": 0.0043, "coupling_taken_at": "Al_N(+4)", "Sommerfeld_factor_at_300_K": 3.2e-08}}, "agreement_between_methods": {"the_level_lies": {"in the gap's lower half": "HSE06, DD-r²SCAN, HISS and r²SCAN"}, "the_lower_barrier_on_the_curves_is": {"the hole's": "HSE06 and r²SCAN"}, "the_electron's_capture_is": {"inverted": "HSE06, DD-r²SCAN, HISS and r²SCAN"}, "the_hole's_capture_is": {"inverted": "HSE06, DD-r²SCAN, HISS and r²SCAN"}, "range_of_λ_among_the_hybrids_as_percent_of_its_mean": 9}, "atoms_in_HSE06": {"orbital_that_takes_the_carrier": "By Löwdin's projections at x = 0.43 and one k-point, which can make like atoms differ, it has 23% on Al1 (mostly p), 22% on Al4 (mostly p), 13% on Al3 (mostly p) and 5% on N1 (mostly p), and 3% on the half of the atoms that is furthest from the defect.", "bonds_and_near_distances_that_change_most_Å_from_+4_to_+3": ["N1–Al1 2.048 → 2.801", "N4–Al1 2.135 → 2.818", "Al6–Al1 2.457 → 3.032", "Al4–Al1 2.497 → 2.313", "Al5–Al1 2.450 → 2.607", "N1–Al7 2.063 → 1.909"], "columns": "atom | place at x = 0, in Å from the defect's middle | move to x = 1, in Å | moments at x = 0 and 1, in μB | Bader charges likewise", "nearest_atoms": ["Al1 | -0.61 -0.35 -0.48 | 0.28 0.63 0.27 | 0.00 0.28 | 1.25 0.37", "Al2 | 2.28 1.31 1.10 | -0.11 -0.02 -0.02 | 0.00 0.03 | 2.34 2.36", "N1 | -0.91 -2.20 0.36 | -0.04 -0.17 0.08 | 0.00 0.06 | -2.55 -2.47", "N2 | -2.36 0.31 0.36 | 0.05 0.06 0.07 | 0.00 0.02 | -2.55 -2.53", "N3 | -0.93 1.14 -1.96 | 0.08 0.02 0.04 | 0.00 0.01 | -2.52 -2.56", "N4 | 0.52 -1.38 -1.97 | 0.10 -0.15 -0.18 | 0.00 0.05 | -2.52 -2.47", "Al5 | -2.67 0.38 -1.59 | 0.09 -0.06 0.07 | 0.00 0.01 | 2.48 2.48", "Al6 | -1.01 -2.50 -1.60 | 0.06 0.11 0.11 | 0.00 0.01 | 2.48 2.49", "N5 | -0.94 3.07 0.48 | -0.07 0.14 -0.01 | 0.00 0.06 | -2.48 -2.48", "Al7 | -0.94 -4.15 1.03 | -0.01 -0.03 0.02 | 0.00 0.01 | 2.48 2.48"]}, "curves_in_HSE06": {"columns": "x | Q in u½Å | the cell's energy in eV above its own minimum, of Al_N(+4) | of Al_N(+3). Brackets mark a point that the curve leaves out, as one charge's electrons are changing their state there or before it, and a dash one that wasn't obtained.", "points": ["-0.68 | -3.51 | 2.638 | –", "-0.54 | -2.75 | 1.440 | –", "-0.38 | -1.96 | 0.641 | –", "-0.24 | -1.23 | 0.220 | (1.355)", "0.00 | 0.00 | 0.000 | 0.947", "0.14 | 0.73 | 0.054 | 0.715", "0.29 | 1.46 | 0.186 | 0.530", "0.43 | 2.20 | 0.364 | 0.369", "0.57 | 2.93 | 0.567 | 0.229", "0.71 | 3.66 | 0.784 | 0.112", "0.86 | 4.39 | 1.014 | 0.031", "1.00 | 5.12 | 1.262 | 0.000", "1.31 | 6.72 | 1.926 | 0.191", "1.54 | 7.88 | 2.592 | 0.635", "1.77 | 9.06 | 3.517 | 1.427", "2.00 | 10.25 | 4.774 | 2.623"]}, "host_crystal": {"primitive_cell_Å": ["3.1071 0.0000 0.0000", "-1.5536 2.6908 0.0000", "0.0000 0.0000 4.9789"], "supercell_matrix": [[-4, 0, 0], [1, -2, 2], [2, 5, 0]], "nearest_image_Å": 12.4, "means_over_directions_in_r²SCAN": {"optical_permittivity": 4.24, "static_permittivity": 8.23, "mean_longitudinal_optical_phonon_meV": 113}, "masses_of_one_band_and_valley_in_HSE06": {"electron": {"density_of_states": 0.3, "harmonic_mean": 0.3}, "hole": {"density_of_states": 1.6, "harmonic_mean": 0.64}}}, "notes_on_the_results": {"notes_with_values_in_HSE06_unless_they_name_another_method": ["The search for starts, in HSE06 or r²SCAN, met a state well under its own lowest Al_N(+4), at this charge or another, in which the host had rearranged further or another defect had formed. That state wasn't taken as a start.", "Al_N(+3) is never the lowest charge (a negative U), by at least 0.04 eV: +4 and +2 are equal at 2.48 eV from the valence band's edge.", "In HSE06, DD-r²SCAN, HISS and r²SCAN the charge correction of Al_N(+4) is large or fits poorly, so the level is less sure.", "In HSE06, DD-r²SCAN, HISS and r²SCAN an atom moves by over 0.6 Å, so one straight vibration describes the change only roughly."]}, "run_times": ["HSE06 relaxation and search for lower electronic states in our DFT code, 3 runs (160 atoms): 14 to 17 s each on one H100.", "HSE06 in our DFT code: both charges' relaxations, the points of both curves, and the searches for lower electronic states (160 atoms): 156 s on one H100.", "HSE06 relaxation of the perfect supercell, and band edges in the primitive cell, in our DFT code (160 atoms): 16 s on one H200.", "HSE06 electron–phonon couplings with the band edges in our DFT code (160 atoms): 80 s on one H100.", "DD-r²SCAN in our DFT code: both charges' relaxations, the points of both curves, and the searches for lower electronic states (160 atoms): 163 s on one H100.", "DD-r²SCAN relaxation of the perfect supercell, and band edges in the primitive cell, in our DFT code (160 atoms): 17 s on one H200.", "HISS in our DFT code: both charges' relaxations, the points of both curves, and the searches for lower electronic states (160 atoms): 154 s on one H100.", "HISS relaxation of the perfect supercell, and band edges in the primitive cell, in our DFT code (160 atoms): 34 s on one H200.", "r²SCAN in our DFT code: both charges' relaxations, the points of both curves, and the searches for lower electronic states (160 atoms): 506 s on 32 vCPUs (AMD EPYC 9755).", "r²SCAN relaxation of the perfect supercell, and band edges in the primitive cell, in our DFT code (160 atoms): 12 s on one H200."]}